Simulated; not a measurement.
{"formula": "SnF2", "space_group": "C2/c", "property": "electronic permittivity and Born charges", "method": {"name": "HSE06 perturbation theory, with the ions held, on the structure from r²SCAN", "program": "dft", "known_error": "In our tests of HSE06 on 19 crystals without moments, the electronic permittivity was typically 2% from the measured one, and at worst 35% too low."}, "notes": ["The indices and the reflectance, at normal incidence, hold well below the gap and above the vibrations, and the polarisability is by Clausius and Mossotti's relation. A single permittivity is a mean over directions, and the single index and the reflectance follow from the mean electronic permittivity. The principal indices are listed lowest first, and the birefringence is their spread.", "Tensors have x along a and y in the plane of a and b, and a Born tensor is that of the atom at its site's listed position, with a row for each direction of the field. An element's sites are numbered in the structure's order.", "The structure's stability wasn't tested in HSE06.", "The values leave out spin–orbit coupling.", "The remaining notes are on the crystal's structure and ground state.", "The gap of a halide in r²SCAN is typically 25 to 35% too narrow, by our tests."], "values": {"electronic_permittivity": 3.34, "refractive_index": 1.83, "principal_refractive_indices": [1.79, 1.818, 1.873], "birefringence": 0.083, "reflectance_below_the_gap": 0.086, "electronic_polarisability_Å3_per_formula_unit": 5.52, "electronic_permittivity_tensor": [[3.45, 0, 0.09], [0, 3.2, 0], [0.09, 0, 3.36]], "born_charges_e": [{"site": "Sn1", "mean": 3.24, "tensor": [[3.1, 0.34, 0.15], [0.42, 3.21, 0.1], [-0.1, 0.01, 3.4]]}, {"site": "Sn2", "mean": 3.01, "tensor": [[3.21, -0.09, -0.17], [-0.03, 3.07, 0.16], [-0.05, -0.02, 2.75]]}, {"site": "F1", "mean": -1.58, "tensor": [[-1.88, 0.79, -0.21], [0.54, -1.67, 0.67], [-0.17, 0.75, -1.19]]}, {"site": "F2", "mean": -1.52, "tensor": [[-0.8, 0.29, 0.49], [0.27, -1.66, -1.21], [0.44, -1.39, -2.12]]}, {"site": "F3", "mean": -1.6, "tensor": [[-1.55, 0.29, 0.34], [0.06, -1.55, 0.75], [0.34, 1.05, -1.69]]}, {"site": "F4", "mean": -1.55, "tensor": [[-2.08, -1.06, -0.6], [-0.87, -1.41, -0.43], [-0.46, -0.4, -1.15]]}]}, "structure": {"cell": {"a": 13.313, "b": 4.889, "c": 13.771, "beta": 109.55}, "sites": [["Sn", "8f", 0.1178, 0.0292, 0.1859], ["Sn", "8f", 0.1273, 0.489, 0.9415], ["F", "8f", 0.0278, 0.3172, 0.5814], ["F", "8f", 0.1144, 0.2147, 0.8196], ["F", "8f", 0.1784, 0.1588, 0.0424], ["F", "8f", 0.2376, 0.2447, 0.6932]], "relaxed_in": "r²SCAN", "starting_structure": "a measured one from the Crystallography Open Database"}, "ground_state": {"method": "r²SCAN", "program": "dft", "energy_above_hull_meV_per_atom": 0, "magnetic_order": "none"}, "run_times": {"this_property": ["HSE06 single point (24 atoms, 9 k-points): 15 s on 16 vCPUs (Intel Xeon).", "HSE06 DFPT permittivity and Born charges with their ground state (24 atoms, 9 k-points, further k-points of its own for the field's response): 1.8 min on 16 vCPUs (Intel Xeon).", "Together these used 33 vCPU-minutes."]}}